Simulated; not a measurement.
{"formula": "Na4Fe2O5", "space_group": "P2_1/c", "property": "Bader charges", "method": {"name": "r²SCAN+U (U = 2.5 eV on Fe), with Bader's analysis of the density", "program": "our DFT code", "known_error": "In our tests on over 100 crystals, our DFT code's and VASP's mean charges of an element differed by 0.01 e in the median, and by about 0.3 e at most, in perchlorates, where our DFT code's match a calculation with all the electrons."}, "notes": ["Sites are numbered by element in the order of the structure's list, and are given only where an element's atoms differ by 0.05 e or more.", "A Bader charge is not an oxidation state: in a salt it's usually smaller, and in an alloy it also counts how the atoms share the space.", "Our own script averages the atoms' charges, and gives any maximum of the density on a bond between two like atoms of a non-metal or metalloid to those atoms.", "The remaining notes are on the crystal's structure and ground state.", "In our tests on oxides, the gap in r²SCAN with a U missed measured ones by 0.5 eV on average, and was about as often too wide as too narrow.", "r²SCAN+U can choose the wrong magnetic order, or give one to a crystal that really has none."], "structure": {"cell": {"a": 9.084, "b": 5.669, "c": 12.959, "beta": 118.18}, "sites": [["Na", "4e", 0.1064, 0.1142, 0.1239], ["Na", "4e", 0.2006, 0.5924, 0.0382], ["Na", "4e", 0.3038, 0.0732, 0.9647], ["Na", "4e", 0.3717, 0.6196, 0.8669], ["Fe", "4e", 0.0416, 0.6144, 0.1987], ["Fe", "4e", 0.4557, 0.1589, 0.797], ["O", "4e", 0.0513, 0.2398, 0.9447], ["O", "4e", 0.0807, 0.6697, 0.8213], ["O", "4e", 0.2573, 0.5123, 0.241], ["O", "4e", 0.3903, 0.0645, 0.2025], ["O", "4e", 0.4676, 0.7396, 0.0519]], "relaxed_in": "r²SCAN+U (U = 2.5 eV on Fe)", "starting_structure": "a measured one from the Crystallography Open Database"}, "values": {"mean_charges_e": {"Na": 0.87, "Fe": 1.72, "O": -1.38}, "charges_of_unlike_sites_e": {"O1": -1.41, "O2": -1.37, "O3": -1.35, "O4": -1.37, "O5": -1.41}, "mean_basin_volumes_Å3": {"Na": 9.0, "Fe": 10.1, "O": 18.2}}, "ground_state": {"method": "r²SCAN+U", "program": "our DFT code", "energy_above_hull_meV_per_atom": 9, "magnetic_order": "antiferromagnetic"}, "run_times": {"this_property": ["Our DFT code, r²SCAN+U single point with Bader charges (44 atoms, 72 k-points, spin-polarised): 3.3 min on 16 vCPUs (AMD EPYC)."]}}